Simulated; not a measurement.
{"formula": "Cs2PrErSe4", "space_group": "P2/m", "property": "refractive index and optical absorption", "method": {"name": "r²SCAN+rVV10 by independent particles, moved to HSE06's gap, without excitons, local fields, phonons or spin–orbit coupling", "program": "our DFT code", "known_error": "We have no test with 4f electrons held in the core, and in our tests on 54 other crystals with direct gaps over 1.2 eV, it missed the refractive index measured below the gap by 3% on average."}, "notes": ["The 4f electrons of Pr and Er are held in the core, so every transition from or to them is missing, and the real crystal can absorb light below these onsets.", "The onsets share the error of HSE06's gap. In our tests on six semiconductors with 4f electrons in the core, HSE06's gap was narrower than the measured one, mostly an edge of absorption, by 0.35 eV on average and by up to 0.6.", "The remaining notes are on the crystal's structure and ground state.", "Pr and Er are calculated as trivalent, with their 4f electrons held in the core, so those moments and levels are left out. Their PAW files are pslibrary's, regenerated with an added f projector that was set by agreement with VASP.", "The gap in r²SCAN+rVV10 is usually too narrow, but the 4f levels that are left out, above all Pr's and Tb's, can really lie inside a wide gap, and make the real one narrower still."], "structure": {"cell": {"a": 7.411, "b": 4.276, "c": 8.686, "beta": 106.47}, "sites": [["Cs", "1a", 0, 0, 0], ["Cs", "1e", 0.5, 0.5, 0], ["Pr", "1f", 0, 0.5, 0.5], ["Er", "1g", 0.5, 0, 0.5], ["Se", "2m", 0.2421, 0, 0.6915], ["Se", "2n", 0.2822, 0.5, 0.3132]], "relaxed_in": "r²SCAN+rVV10", "starting_structure": "a calculated one from the Alexandria database"}, "values": {"refractive_index_at_long_wavelengths": 2.29, "electronic_permittivity": 5.25, "refractive_index_at_589_nm": 2.45, "refractive_index_at_589_nm_by_polarisation": {"perpendicular to the ab plane": 2.37, "along b": 2.49, "along a": 2.49}, "birefringence_at_long_wavelengths": 0.087, "birefringence_at_589_nm": 0.125, "abbe_number": null, "onset_of_direct_absorption_at_1_per_μm_eV": 3.05, "onset_above_band_gap_eV": 0.52, "onset_of_direct_absorption_at_10_per_μm_eV": 3.26, "direct_absorption_at_589_nm_per_μm": 0, "efficiency_of_an_ideal_solar_cell_0.5_μm_thick_by_direct_absorption_percent": 4.2}, "ground_state": {"method": "r²SCAN+rVV10", "program": "our DFT code", "energy_above_hull_meV_per_atom": 10, "magnetic_order_without_4f_moments": "none"}, "notes_on_the_results": {"notes": ["Every transition is moved up by 0.48 eV, which makes the least direct gap 2.53 eV, as in HSE06. That is also its band gap.", "The transition across r²SCAN+rVV10's least direct gap, at Γ, is weak: its Kane energy 2|p|²/m is 0.06 eV, as a mean over polarisations. That is summed over the 2 transitions within about 0.03 eV of the lowest. The first transition at that point whose mean Kane energy is 1 eV or more lies 0.67 eV higher.", "Direct absorption that is under 1 per μm, but can still matter in a thick piece, begins at the least direct gap of 2.53 eV.", "Some polarisation reaches 1 per μm at 3.00 eV, and at 3.11 eV all of them do, a spread of 0.11 eV. The first polarisation lies along b and the last at 16° from c, 90° apart.", "Up to 10 eV, the mean ε₂, smoothed by 0.1 eV, has peaks of 6.6 at 3.9 eV and 8.5 at 6.9 eV.", "The mean index rises by 0.1521 from 656 to 486 nm, for an Abbe number of 9.5, which doesn't count, since the crystal absorbs at or near those wavelengths.", "Sunlight (AM1.5G) offers 5.8 mA/cm² above the band gap of 2.53 eV, of which a film 500 nm thick on a mirror, with no reflection at its front, absorbs 2.1. With only the radiative loss of a perfect absorber with that gap, a film's efficiency would be 4.2%."]}, "run_times": {"this_property": ["Our DFT code, HSE06 single point with band energies (8 atoms, 48 k-points, bands at 4 k-points): 2.9 min on 16 vCPUs (Intel Xeon).", "Our DFT code, r²SCAN+rVV10 single point with independent-particle optics (8 atoms, 72 k-points, 36-point k-mesh for the optics, 108 bands, k·p interpolation between the k-points): 2.2 min on 4 vCPUs (Intel Xeon).", "Our DFT code, r²SCAN+rVV10 single point with independent-particle optics (8 atoms, 72 k-points, 1 k-point for the optics, 27 empty bands): 48 s on 4 vCPUs (Intel Xeon).", "Together these used 58 vCPU-minutes."]}}